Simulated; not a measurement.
{"material": "amorphous Zr₆₆Pd₂₁N₁₃", "nominal_atomic_percent": {"N": 13.0, "Pd": 21.0, "Zr": 66.0}, "how_its_cells_were_made": "The learned potential PET-MAD-S 1.6 cooled 6 melts of about 100 atoms (starting temperature 3500 to 3700 K) at 77 to 82 K/ps, with its pressure corrected to DFT's, to 45% of their starting temperature, and then to 300 K in a few ps. VASP, in r²SCAN at one k-point, without spin, then relaxed each glass's atoms and volume at 0 K. Springs keep nitrogen atoms from pairing while a cell is hot, so a real melt might lose that nitrogen as gas. So fast a quench leaves more disorder than a real glass has, and the composition may really crystallise or unmix.", "cells": 6, "density": {"method": "The volume that VASP's r²SCAN gave after the learned potential's quench.", "known_error": "Against 31 measured amorphous metals it was 3% high on average, and its root-mean-square error in a change was 9%.", "g_per_cm3": 7.36}, "resistivity": {"method": "Calculated by the Kubo–Greenwood formula, in r²SCAN without spin, by our plane-wave PAW DFT code, at 500 eV on a shifted 3×3×3 mesh. The formula's delta function is broadened to a half-width of 0.1 eV at 1/e of its height. The cells' conductivities are averaged over the axes and then over the cells. The structure is VASP's relaxed one, with no thermal motion, so the temperature enters only by the Fermi function. Spin–orbit coupling, localisation beyond the cell, and a real sample's impurities, voids and surfaces are left out.", "known_error": "It narrowly missed our bar on 93 measured amorphous metals with under 40% of Mn, Fe and Co. It was about 10% low on average, and the root-mean-square error of the logarithm was 26% (32% among films), against 53% for one constant. By a split made afterwards, the 71 that are based on transition metals give 21% against 28%, with 83% of clearly different pairs in the right order, where our bar is 85%. All ten that measure over 300 µΩ cm came out at 0.4 to 0.7 of that. Only one of the 93 held nitrogen, and none was a boride or phosphide of an early transition metal.", "numerical_tests": "In tests on other cells, a 4×4×4 mesh moved seven resistivities by −2 to +7%. In PBEsol, 200 atoms moved three glasses' by about 1%, and raised a better conductor's by 19%. Our own sum on VASP's matrix elements agreed within 3% in three cells, in r²SCAN and PBEsol.", "at_300_k_microohm_cm": 191.0, "its_standard_error_over_the_cells": 2.0, "by_cell_microohm_cm": {"1": 199.0, "2": 193.0, "3": 193.0, "4": 190.0, "5": 188.0, "6": 184.0}, "at_other_broadenings_microohm_cm": {"0.05 eV": 197.0, "0.2 eV": 189.0, "0.4 eV": 182.0}, "notes_on_the_results": {"cautions": ["Among the checked alloys that were calculated at 100 to 200 µΩ cm, one constant did as well as this method (22%), so a small difference from another such alloy may not be real."]}}, "thermal_conductivity": {"method": "The electrons' part is from the same Kubo–Greenwood sums, in r²SCAN without spin, by our plane-wave PAW DFT code. The vibrations' part is by the harmonic theory of Allen and Feldman, in r²SCAN without spin, by our plane-wave PAW DFT code. That relaxed the atoms of cells 1 and 2 again, and found the force constants by perturbation theory, at 500 eV and Γ with the levels smeared by 0.2 eV. They were interpolated to 4×4×4 wavevectors, and the theory's delta function was given a standard deviation of 0.49 to 0.51 meV. The structure is frozen at every temperature. Anharmonicity and the long free paths of sound waves are left out.", "known_error": "It failed our check on 17 totals from laboratories, with a root-mean-square error of the logarithm of 44%, against 42% for a guess from one resistivity for all. Without one paper's three Fe–Sn films, whose values are indirect, those are 27 and 39%. By a split made afterwards, the seven non-magnetic ones, all bulk glasses of Zr or Pd, give 9 and 15%, but are too few to judge by. The electrons' part has the resistivity's error. In five non-magnetic glasses the vibrations' part was 0.4 to 0.8 of what the measured total leaves after the Wiedemann–Franz law. Only room temperature was compared.", "cautions": ["Some of these results are doubtful; see the notes after them."], "total_at_300_k_w_per_m_k": 4.33, "electrons_part_at_300_k_w_per_m_k": 3.83, "their_lorenz_number_v2_per_k2": 2.44e-08, "vibrations_part_at_300_k_w_per_m_k": 0.5, "total_by_temperature_w_per_m_k": {"100 K": 1.69, "150 K": 2.38, "200 K": 3.04, "250 K": 3.69, "300 K": 4.33, "400 K": 5.62, "500 K": 6.91, "600 K": 8.22}, "notes_on_the_results": {"cautions": ["In cell 2, some interpolated modes away from Γ are imaginary, and are left out."]}}, "thermopower": {"method": "The same Kubo–Greenwood sums, in r²SCAN without spin, by our plane-wave PAW DFT code.", "known_error": "It isn't converged in the mesh or the broadening, and halving or doubling that flipped its sign in about a third of 270 alloys. In three papers' nine glasses, eight of them based on Ca or Ga, its sign was right, and its root-mean-square error was 4 µV/K, against 6 for guessing zero. It didn't follow their changes with composition.", "at_300_k_microvolt_per_k": 2.6, "its_standard_error_over_the_cells": 1.0, "at_other_broadenings_microvolt_per_k": {"0.05 eV": 4.6, "0.2 eV": 1.4}}, "density_of_states": {"method": "Our sums over the same levels, in r²SCAN without spin, by our plane-wave PAW DFT code, each broadened by exp(−x²/s²) with s = 0.15 eV, and counting both spins.", "known_error": "It wasn't checked against measurements. A measured Sommerfeld coefficient is larger than the bare one, by the electrons' coupling to vibrations and spins.", "at_the_fermi_level_per_ev_and_atom": 0.79, "bare_sommerfeld_coefficient_mj_per_k2_and_mole_of_atoms": 1.9, "by_depth_below_the_fermi_level_per_ev_and_atom": {"0.5 eV": 0.93, "1 eV": 0.89, "1.5 eV": 0.78, "2 eV": 0.55, "2.5 eV": 0.41, "3 eV": 0.73, "3.5 eV": 1.23, "4 eV": 1.61, "4.5 eV": 1.22, "5 eV": 0.75, "5.5 eV": 0.57, "6 eV": 0.24, "6.5 eV": 0.0, "7 eV": 0.0, "7.5 eV": 0.0, "8 eV": 0.0}}, "thermodynamics": {"method": "Our harmonic sums over the modes of cells 1 and 2, in r²SCAN without spin, by our plane-wave PAW DFT code, at constant volume and with no part for electrons or spins.", "known_error": "They weren't checked against measurements. They leave out anharmonicity, expansion, the glass transition and the configurational entropy.", "heat_capacity_j_per_g_k": {"100 K": 0.187, "150 K": 0.229, "200 K": 0.251, "250 K": 0.264, "300 K": 0.273, "400 K": 0.282, "500 K": 0.286, "600 K": 0.289}, "vibrational_entropy_at_300_k_j_per_k_and_mole_of_atoms": 34.6, "zero_point_energy_mev_per_atom": 33.5}, "run_times": ["r²SCAN ground state and Kubo–Greenwood sums in our DFT code, 6 runs (98 to 102 atoms): 314 to 370 s each on 16 vCPUs (AMD EPYC).", "r²SCAN relaxation, perturbation theory and Allen–Feldman sums in our DFT code, 2 runs (98 to 102 atoms): 2,790 to 3,544 s each on 16 vCPUs (AMD EPYC)."]}